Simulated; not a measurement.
{"formula": "MgCO3", "space_group": "R-3c", "property": "effective masses", "method": {"name": "r²SCAN without spin–orbit coupling or phonons, as the bare bands' conductivity masses, averaged over each edge's carriers at 300 K", "program": "The DFT code and BoltzTraP2 26.3.1"}, "notes": ["A carrier's mass is the harmonic mean over directions.", "The distance to the next band is the least at one k-point, among the states within 0.1 eV of the edge.", "Values are capped at 50 mₑ. A heavier mass is only rough, and the interpolation's noise can make it far too light.", "Coordinates of k are in the reciprocal axes of the conventional cell.", "The remaining notes are on the crystal's structure and ground state.", "The gap in r²SCAN is typically 20 to 30% too narrow, by our tests."], "caution": "Some of these results are doubtful; see the notes after them.", "values": {"electron_mass_mₑ": 1.3, "electron_masses_by_direction_mₑ": {"in the ab plane": 1.3, "along c": 1.4}, "electron_density_of_states_mass_mₑ": 2.0, "effective_density_of_conduction_states_at_300_K_per_cm3": 7.2e+19, "conduction_bottom_at": "near k = (0, 0, 1)", "distance_to_the_next_conduction_band_eV": 0.08, "hole_mass_mₑ": 3.4, "hole_masses_by_direction_mₑ": {"in the ab plane": 2.3, "along c": "over 50"}, "hole_density_of_states_mass_mₑ": 16, "effective_density_of_valence_states_at_300_K_per_cm3": 1.5e+21, "valence_top_at": "near k = (0.31, 0.31, 0)", "distance_to_the_next_valence_band_eV": 0.0}, "structure": {"cell": {"a": 4.636, "c": 14.949}, "sites": [["Mg", "6b", 0, 0, 0], ["C", "6a", 0, 0, 0.25], ["O", "18e", 0.277, 0, 0.25]], "relaxed_in": "r²SCAN", "starting_structure": "a measured one from the Crystallography Open Database"}, "ground_state": {"method": "r²SCAN", "program": "dft", "energy_above_hull_meV_per_atom": 0, "magnetic_order": "none"}, "notes_on_the_results": {"notes": ["Holes, whose edge lies at a point near k = (0.31, 0.31, 0): 2.32 mₑ in the ab plane and 66 along c, with a harmonic mean of 3.42. Their density-of-states mass, with all bands and valleys, is 15.5 mₑ. At the edge's own wavevector, the next band lies 0.03 eV lower. Among the states within 0.1 eV of the edge, that vertical distance falls to zero.", "The remaining notes are on the crystal's structure and ground state.", "Learned potentials relaxed some other structures of this formula and put them higher, and DFT didn't calculate them, so one may still be lower."], "on_the_method": {"known_error": "We have no test on bands as narrow as its holes', whose masses depend strongly on the functional, and whose real carriers often hop as small polarons, while in our tests the electrons' masses of 12 semiconductors were 8% off HSE06's."}}, "run_times": {"this_property": ["r²SCAN single point with band energies, 3 runs (10 atoms, 100 k-points): from 4 s (bands at 1 k-point) to 7 s (bands at 72 k-points) on 4 vCPUs (Intel Xeon), summing to 16 s.", "r²SCAN single point with band energies, 4 runs (10 atoms, 100 k-points): from 3 s (bands at 320 k-points) to 7 s (bands at 294 k-points) on 16 vCPUs, summing to 20 s.", "BoltzTraP2, band interpolation and Boltzmann transport (10 atoms, 4 bands, 634 irreducible k-points): 45 s on 4 vCPUs (AMD EPYC).", "Together these used 9.4 vCPU-minutes."]}}